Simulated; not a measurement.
{"formula": "Fe2(SeO3)3", "space_group": "P6_3/m", "property": "relaxed structure and ground state", "method": {"name": "revPBE", "program": "dft", "in_general": "The crystal is relaxed with density functional theory in a plane-wave PAW code, using revPBE, a GGA functional, with spin. DFT starts from a learned potential's guess (PET-MAD or PET-OMat) where that lies near the starting structure, and from the starting structure too where the guess goes far. A few collinear magnetic orders are tried wherever a moment survives, and the relaxation keeps the starting symmetry unless such an order lowers it. All this is at 0 K, for perfectly ordered crystals, without zero-point energy, spin–orbit coupling, a Hubbard U or long-range dispersion forces."}, "structure": {"cell": {"a": 8.347, "c": 7.598}, "sites": [["Fe", "4f", "1/3", "2/3", 0.0446], ["Se", "6h", 0.321, 0.0343, 0.25], ["O", "6h", 0.1271, 0.5241, 0.25], ["O", "12i", 0.1718, 0.7395, 0.5711]], "relaxed_in": "revPBE", "starting_structure": "a measured one from the Crystallography Open Database", "before_relaxation": {"space_group": "P6_3/m", "cell": {"a": 7.872, "c": 7.326}, "sites": [["Fe", "4f", "1/3", "2/3", 0.0461], ["Se", "6h", 0.3037, 0.0338, 0.25], ["O", "6h", 0.1197, 0.5204, 0.25], ["O", "12i", 0.1794, 0.7627, 0.5707]]}}, "values": {"volume_Å3_per_atom": 16.37, "density_g_per_cm3": 3.57, "formation_energy_eV_per_atom": -0.8, "band_gap_eV": 1.17, "least_direct_gap_eV": 1.21, "magnetic_order": "antiferromagnetic", "net_spin_moment_μB_per_formula_unit": 0.0, "largest_atomic_spin_moment_μB": 3.68}, "measured": ["Measured at an unlisted temperature: a = 7.872 Å and c = 7.326 Å (Kovrugin et al., The Journal of Physical Chemistry C, 2016; COD 1542288). The relaxed volume is 16.6% larger. In the measured cell, the relaxed fractional coordinates put every atom within 0.17 Å of its measured place."], "notes_on_the_results": {"notes": ["Relaxed Fe₂(SeO₃)₃: space group P6_3/m, 28 atoms in the primitive cell, 16.37 Å³ per atom, 3.57 g/cm³", "Neighbours: Fe has 6 O (3 at 1.94 and 3 at 2.18 Å) [FeO₆ octahedron, uneven bonds, angles 75 to 101°]. Se has 3 O (2 at 1.72 and 1 at 1.75 Å) [SeO₃ trigonal pyramid]. O1 has 1 Se at 1.75 Å and 2 Fe at 2.18 Å. O2 has 1 Se at 1.72 Å and 1 Fe at 1.94 Å (Se–O–Fe 147°). The shortest Fe–Fe distance is 3.12 Å.", "Formation energy: −0.800 eV per atom, from ferromagnetic bcc Fe (space group Im-3m), trigonal Se (space group P3_121) and O₂ molecules.", "Magnetism: antiferromagnetic, with no net moment. Spins are opposed in all of the Fe–Fe pairs at 3.12 Å and in all at 4.48 Å. The spins form alternating (111) layers, 1.8 Å apart. The moments within atomic spheres, whose radii are about 0.4 of each atom's shortest bond and so grow with it, are Fe ±3.68, O2 ±0.10 μB.", "This is the lowest state found from 12 collinear starts. On the structure relaxed from parallel spins, rougher runs with fewer k-points give the states these energies in meV per Fe, by the share of Fe–Fe pairs that are opposed: this order (all at 3.11 Å, all at 4.47 Å and none at 4.86 Å), −76; all at 3.11 Å, all at 4.47 Å and 1/3 at 4.86 Å, −71; all at 3.11 Å, all at 4.47 Å and 2/3 at 4.86 Å, −65; none at 3.11 Å, all at 4.47 Å and half at 4.86 Å, −62; parallel, 0. With each relaxed and with the full k-points, this state lies 78 meV per Fe below parallel spins. The list leaves out further states, from −60 up.", "Band gap (revPBE): 1.17 eV, indirect, from a point near k = (0.26, 0.26, 0.12) to Γ. The least direct gap is 1.21 eV, at a point near k = (0.17, 0.14, 0.13). Here k is in the reciprocal axes of the conventional cell."]}, "run_times": {"this_calculation": ["The learned potential PET-OMat, first guess at the structure, which DFT may not use (28 atoms): 10 s on 4 vCPUs (AMD EPYC).", "revPBE single point, 8 runs (28 atoms): from 26 s (36 k-points, light settings) to 74 s (36 k-points, spin-polarised, light settings) on 4 vCPUs (Intel Xeon), summing to 7.2 min.", "revPBE single point, 9 runs (spin-polarised): from 14 s (28 atoms, 6×6×6 k-mesh) to 55 s (56 atoms, 32 k-points, light settings) on 16 vCPUs, summing to 4.6 min.", "revPBE relaxation, 2 runs (28 atoms, spin-polarised): 20 s (3×3×3 k-mesh, 6 steps) and 30 s (4×4×4 k-mesh, 8 steps) on 16 vCPUs.", "revPBE single point with band energies, 3 runs (28 atoms, 5×5×5 k-mesh, spin-polarised): from 25 s (bands at 48 k-points) to 41 s (bands at 52 k-points) on 16 vCPUs, summing to 1.7 min.", "Together these used 2.4 vCPU-hours."]}}